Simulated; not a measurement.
{"formula": "CaNiP2O7", "space_group": "P-1", "property": "magnetic ordering temperature, exchange couplings and magnons", "method": {"name": "r²SCAN+U (U = 2.4 eV on Ni) fit to collinear orders' energies, with a classical Monte Carlo", "program": "The DFT code and UppASD 6.0.2", "known_error": "On oxides and fluorides with a U it was mostly too low, and came within a quarter of the measured ordering temperature for 7 of 9 in our first test but only 1 of 11 in a second, where it gave 0.1 to 2 times the measured one, and it was far too high for a ferromagnetic iodide."}, "notes": ["The couplings are from the energies of collinear orders, with the relaxed crystal held. 16 runs were made, in cells of up to 44 atoms. The k-meshes have 24 to 48 points.", "The magnons are from linear spin-wave theory without anisotropy.", "The Curie–Weiss temperature is much rougher than an ordering temperature, and can have the wrong sign where couplings compete.", "A coupling's neighbours are the number of such pairs that an atom of its first site has, on average.", "With the same couplings, quantum spins S would have mean-field and Curie–Weiss temperatures (S + 1)/S times as large as these classical ones.", "With a U the couplings and magnons may still be too strong. Classical spins order too low, which can hide that in the temperature.", "The remaining notes are on the crystal's structure and ground state.", "In our tests on oxides of divalent Mn or Ni, the gap in r²SCAN with a U was mostly too narrow, by up to 1.8 eV.", "r²SCAN+U can choose the wrong magnetic order, or give one to a crystal that really has none."], "caution": "The crystal's structure or ground state is in some doubt; see the notes after the results.", "structure": {"cell": {"a": 6.498, "b": 6.474, "c": 6.453, "alpha": 80.73, "beta": 83.99, "gamma": 68.14}, "sites": [["Ca", "2i", 0.2562, 0.2799, 0.4102], ["Ni", "2i", 0.2179, 0.9071, 0.8596], ["P", "2i", 0.2396, 0.7896, 0.3663], ["P", "2i", 0.3409, 0.3603, 0.8889], ["O", "2i", 0.1259, 0.9612, 0.1814], ["O", "2i", 0.1092, 0.6504, 0.473], ["O", "2i", 0.1884, 0.596, 0.9135], ["O", "2i", 0.25, 0.2212, 0.783], ["O", "2i", 0.3156, 0.8988, 0.5229], ["O", "2i", 0.4522, 0.2296, 0.0914], ["O", "2i", 0.459, 0.6075, 0.2756]], "relaxed_in": "r²SCAN+U (U = 2.4 eV on Ni)", "starting_structure": "a calculated one from the Materials Project"}, "values": {"neel_temperature_K": 9.4, "mean_field_temperature_K": 16, "curie_weiss_temperature_K": -5.5, "model_keeps_the_order": true, "magnon_bandwidth_meV": 5.6, "fastest_magnon_speed_km_per_s": 2.0, "slowest_magnon_speed_km_per_s": 0.77, "mean_spins_with_what_they_induce_μB": {"Ni": 2.0}, "chief_couplings": [{"pair": "Ni–Ni", "distance_Å": 3.14, "neighbours": 1, "spins": "parallel", "J_meV": 1.3}, {"pair": "Ni–Ni", "distance_Å": 4.85, "neighbours": 1, "spins": "parallel", "J_meV": 0.09}, {"pair": "Ni–Ni", "distance_Å": 5.33, "neighbours": 1, "spins": "opposed", "J_meV": -1.62}, {"pair": "Ni–Ni", "distance_Å": 5.42, "neighbours": 1, "spins": "opposed", "J_meV": -0.85}, {"pair": "Ni–Ni", "distance_Å": 6.47, "neighbours": 2, "spins": "opposed", "J_meV": -0.16}]}, "ground_state": {"method": "r²SCAN+U", "program": "dft", "energy_above_hull_meV_per_atom": 6, "magnetic_order": "antiferromagnetic"}, "notes_on_the_results": {"notes": ["They are fitted to E = −Σ J e·e over pairs of unit vectors, so a positive J favours parallel spins. There are 7 couplings, out to 6.5 Å, which take in those of longer bonds. Of the couplings, 2 are too small to tell from none, and taken as none. The fit misses the energies by 0.01 meV per spin, where those energies span 4.1 meV per spin.", "All of one atom's couplings add up to: Ni +4.19 meV. In such a sum each counts as positive where it favours this order. In the model, parallel spins lie 2.8 meV per spin above this order, with the structure held.", "In the model this order is stable against every small turn, so no spiral, canting or other order lies lower.", "The remaining notes are on the crystal's structure and ground state.", "The crystal's relaxation moved far from the starting structure."]}, "run_times": {"this_property": ["r²SCAN+U single point, 16 runs (spin-polarised): from 11 s to 21 s (both of those: 44 atoms, 24 k-points) on 16 vCPUs (AMD EPYC), summing to 4.2 min.", "UppASD, classical Heisenberg Monte Carlo temperature scan with the model's ground state and spin waves (4 spins and 12 couplings per cell, supercells of some thousands of spins): 19 s on 16 vCPUs (AMD EPYC).", "Together these used 72 vCPU-minutes."]}}